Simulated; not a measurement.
{"formula": "PrTbH2Br4", "space_group": "P-6m2", "property": "effective masses", "method": {"name": "r²SCAN+rVV10 without spin–orbit coupling or phonons, as the bare bands' conductivity masses, averaged over each edge's carriers at 300 K", "program": "Our DFT code and BoltzTraP2 26.3.1", "known_error": "We have no test with 4f electrons in the core, and in our tests against HSE06 with spin–orbit coupling, r²SCAN's mean masses were 8% off for the electrons of 12 semiconductors and 13% off for the holes of nine, which were mostly too light."}, "notes": ["A carrier's mass is the harmonic mean over directions.", "The distance to the next band is the least at one k-point, among the states within 0.1 eV of the edge.", "Real 4f levels, which are left out, can lie within the gap, and then take the place of a band edge.", "Coordinates of k are in the reciprocal axes of the conventional cell.", "The remaining notes are on the crystal's structure and ground state.", "Pr and Tb are calculated as trivalent, with their 4f electrons held in the core, so those moments and levels are left out. Their PAW files are pslibrary's, regenerated with an added f projector that was set by agreement with VASP.", "The gap in r²SCAN+rVV10 is usually too narrow, but the 4f levels that are left out, above all Pr's and Tb's, can really lie inside a wide gap, and make the real one narrower still."], "structure": {"cell": {"a": 3.923, "c": 14.005}, "sites": [["Pr", "1a", 0, 0, 0], ["Tb", "1b", 0, 0, 0.5], ["H", "1c", "1/3", "2/3", 0], ["H", "1f", "2/3", "1/3", 0.5], ["Br", "2h", "1/3", "2/3", 0.3658], ["Br", "2i", "2/3", "1/3", 0.1423]], "relaxed_in": "r²SCAN+rVV10", "starting_structure": "a calculated one from the Open Quantum Materials Database"}, "values": {"electron_mass_mₑ": 2.9, "electron_masses_by_direction_mₑ": {"in the ab plane": 2.7, "along c": 3.5}, "electron_density_of_states_mass_mₑ": 7.0, "effective_density_of_conduction_states_at_300_K_per_cm3": 4.6e+20, "conduction_bottom_at": "near k = (0.09, 0.09, 0)", "distance_to_the_next_conduction_band_eV": 0.0, "hole_mass_mₑ": 2.5, "hole_masses_by_direction_mₑ": {"in the ab plane": 2.2, "along c": 3.2}, "hole_density_of_states_mass_mₑ": 2.5, "effective_density_of_valence_states_at_300_K_per_cm3": 1e+20, "valence_top_at": "Γ", "distance_to_the_next_valence_band_eV": 0.34}, "ground_state": {"method": "r²SCAN+rVV10", "program": "our DFT code", "energy_above_hull_meV_per_atom": 10, "magnetic_order_without_4f_moments": "none"}, "run_times": {"this_property": ["Our DFT code, r²SCAN+rVV10 single point with band energies, 2 runs (8 atoms, 72 k-points): 8 s (bands at 1 k-point) and 15 s (bands at 32 k-points) on 4 vCPUs (Intel Xeon).", "Our DFT code, r²SCAN+rVV10 single point with band energies, 4 runs (8 atoms, 72 k-points): from 4 s (bands at 106 k-points) to 7 s (bands at 320 k-points) on 16 vCPUs (AMD EPYC), summing to 21 s.", "BoltzTraP2, band interpolation and Boltzmann transport (8 atoms, 8 bands, 223 irreducible k-points): 6 s on 4 vCPUs (AMD EPYC).", "Together these used 7.5 vCPU-minutes."]}}